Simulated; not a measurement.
{"formula": "Mg2B2O5", "space_group": "P-1", "property": "vacancy", "of": {"defect": "Mg vacancy", "site": ["Mg", "2i", 0.2313, 0.2098, 0.3543], "charge": 0}, "method": {"name": "r²SCAN supercell, relaxed in a fixed cell", "program": "dft", "known_error": "In 25 pure metals the vacancy's energy was 0.3 eV from the measured one on average and up to 1.1 eV off, and five vacancies other than O's in compounds with a gap were 0.2 to 1.1 eV too low; no alloy or metallic compound was checked, and of magnetic compounds only two oxides, whose O vacancies were 0.3 and 0.9 eV too high."}, "notes": ["It is in a supercell of 108 atoms that repeats every 10.3 Å.", "In the compound the chemical potential of Mg is at most its element's, and wherever it is lower, the vacancy costs less by as much.", "Only the neutral defect was calculated, though in a crystal with a gap a charged one may cost less.", "An element's sites are numbered in the order in which the structure lists them.", "The remaining notes are on the crystal's structure and ground state.", "The gap in r²SCAN is typically 20 to 30% too narrow, by our tests."], "caution": "Some of these results are doubtful; see the notes after them.", "structure": {"cell": {"a": 3.111, "b": 6.162, "c": 9.202, "alpha": 104.43, "beta": 90.26, "gamma": 92.08}, "sites": [["Mg", "2i", 0.2313, 0.2098, 0.3543], ["Mg", "2i", 0.2657, 0.6271, 0.8973], ["B", "2i", 0.1644, 0.1205, 0.8308], ["B", "2i", 0.1995, 0.6817, 0.3569], ["O", "2i", 0.0632, 0.8618, 0.3001], ["O", "2i", 0.2357, 0.3042, 0.9466], ["O", "2i", 0.2416, 0.4775, 0.2583], ["O", "2i", 0.2708, 0.7249, 0.5053], ["O", "2i", 0.2771, 0.9069, 0.8197]], "relaxed_in": "r²SCAN", "starting_structure": "a measured one from the Crystallography Open Database"}, "values": {"formation_energy_with_its_atom_put_in_its_element_eV": 9.85, "the_same_with_no_atom_moved_eV": 10.61, "element_as": "hcp Mg (space group P6_3/mmc)", "change_of_net_moment_muB": 2.0}, "ground_state": {"method": "r²SCAN", "program": "dft", "energy_above_hull_meV_per_atom": 0, "magnetic_order": "none"}, "notes_on_the_results": {"notes": ["Of the sites that DFT relaxed, the cheapest is Mg1.", "Relaxing moves the nearest atoms: 6 O by 0.07 to 0.29 Å outwards.", "The crystal's gap in r²SCAN is 6.04 eV, and the vacancy leaves 1.0 electrons in it, about 0.3 eV above the valence band, and 2.0 empty states in it, about 0.4 eV above the valence band. Further filled levels lie up to about 0.1 eV above the valence band.", "Many real oxides, nitrides and halides trap a hole on one or two anions beside a cation's vacancy, and a functional without exact exchange tends to spread it. So such a vacancy's empty levels may lie much deeper in the gap, and nothing here shows that it is a shallow acceptor.", "A learned potential (PET-OMat) gave DFT its first guesses, and found no other low minimum by pushing the atoms around this vacancy. Eight further starting structures for DFT had a new bond between two of the vacancy's anions. Those gave no clearly lower form. Also relaxed: Mg2, 0.32 eV higher (its largest move is O's 0.28 Å)."]}, "run_times": {"this_property": ["The learned potential PET-OMat, relaxations of a supercell with a vacancy (107 atoms, 2 defect positions): 4.0 min on 16 vCPUs (AMD EPYC).", "r²SCAN relaxation in a fixed cell, 21 runs (8 k-points): from 16 s (108 atoms, 5 steps) to 3.8 min (107 atoms, spin-polarised, 9 steps) on 16 vCPUs, summing to 40 min.", "r²SCAN single point, 45 runs: from 5 s (18 atoms, 162 k-points) to 3.5 min (107 atoms, 8 k-points, spin-polarised) on 16 vCPUs, summing to 55 min.", "r²SCAN single point (18 atoms, 48 k-points): 14 s on 4 vCPUs (Intel Xeon).", "Together these used 26 vCPU-hours.", "Its runs, timed or not, include those on the perfect crystal, but not any shared ones behind its element's energy."]}}